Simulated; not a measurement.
{"formula": "Mg2C3", "space_group": "C2/m", "property": "relaxed structure and formation energy", "method": {"name": "r²SCAN", "program": "dft", "known_error": "On alloys and other crystals with few anions or none in our tests, it missed measured formation enthalpies by 0.05 eV per atom and volumes by 1.5% on average. Its competing phases and elements may have used one too. Put on one zero, their energies agreed within 0.13 meV per atom in nine of ten, but about one magnetic run in fifty ended in another state."}, "notes": ["A learned potential took the relaxation's first steps, and DFT finished it. No distortion of lower symmetry was looked for, except any that an order of spins or orbitals brings, so the crystal may be unstable against one.", "The hull is built from a list of measured and predicted phases of these elements, in the same method. Most of those were relaxed by a learned potential and then loosely by DFT, which in a few left the potential's cell as it was.", "A label such as C1 counts that element's sites, in the structure's order.", "The formation energy is relative to hcp Mg and graphite.", "The gap in r²SCAN is typically 20 to 30% too narrow, by our tests."], "structure": {"cell": {"a": 4.773, "b": 4.678, "c": 5.012, "beta": 104.31}, "sites": [["Mg", "4i", 0.3083, 0, 0.6984], ["C", "2a", 0, 0, 0], ["C", "4i", 0.1957, 0, 0.2386]], "relaxed_in": "r²SCAN", "before_relaxation": {"source": "a calculated one from the Materials Cloud three-dimensional crystals database, as copied in the data set Massive Atomic Diversity", "space_group": "C2/m", "cell": {"a": 4.794, "b": 4.653, "c": 4.977, "beta": 103.93}, "sites": [["Mg", "4i", 0.3089, 0, 0.6998], ["C", "2a", 0, 0, 0], ["C", "4i", 0.1997, 0, 0.2371]]}}, "values": {"formation_energy_eV_per_atom": 0.112, "energy_above_hull_meV_per_atom": 112, "cohesive_energy_eV_per_atom": 5.14, "band_gap_eV": 1.86, "gap_is_direct": false, "least_direct_gap_eV": 2.64, "density_g_per_cm3": 2.59, "volume_Å3_per_atom": 10.84, "magnetic_order": "none", "dimensions_of_bonding": 3, "is_polar": false, "nearest_neighbours_Å": {"C–C": 1.32, "Mg–C": 2.23}, "neighbours": {"Mg": "6 C at 2.23 to 2.50 Å [3 more C at 2.81 to 2.89 Å]", "C1": "2 C at 1.32 Å (180° apart) and 2 Mg at 2.36 Å", "C2": "1 C at 1.32 Å and 5 Mg at 2.23 to 2.50 Å"}, "shortest_distances_of_other_pairs_Å": {"Mg–Mg": 3.02}, "lowest_mixture_of_other_formulas": [{"formula": "C", "share_of_atoms": 0.6}, {"formula": "Mg", "share_of_atoms": 0.4}], "energy_above_that_mixture_meV_per_atom": 112}, "measured": ["Measured: density 2.58 g/cm³ (β, monoclinic).", "Measured on Mg2C3 (Pnnm): formation enthalpy 79.5 kJ/mol, or 0.165 eV/atom (298 K).", "Measured on Mg2C3 (Pnnm): formation enthalpy 80 kJ/mol (298 K).", "Measured on Mg2C3 (Pnnm): formation enthalpy 79.5 kJ/mol (298 K)."], "notes_on_the_results": {"notes": ["Through its 6 C, Mg shares edges with 8 Mg, and corners with 5 Mg (Mg–C–Mg 164 to 180°).", "Another structure of this formula, one from the Materials Project in space group Pnnm, lies 53 meV per atom below the crystal. That structure has a formation energy of 0.059 eV per atom and 12.5 Å³ per atom, and is listed with 10 atoms in its primitive cell. On its own mesh of k-points, that structure's gap is 2.0 eV in r²SCAN. The Materials Project or the COD lists a sample in that space group.", "No moments survive from a start with parallel spins.", "The band gap is indirect, from the zone-boundary point k = (0, 0, 0.5) to the zone-boundary point k = (0, 1, 0). The least direct gap lies at the zone-boundary point k = (0.5, 0.5, −0.5). Here k is in the reciprocal axes of the conventional cell."]}, "run_times": {"relaxation_and_ground_state": ["r²SCAN single point, 2 runs (5 atoms): 8 s (192 k-points, spin-polarised) and 9 s (720 k-points) on 4 vCPUs (AMD EPYC).", "r²SCAN relaxation (5 atoms, 192 k-points, 7 steps): 10 s on 4 vCPUs (AMD EPYC).", "r²SCAN single point with band energies, 3 runs (5 atoms, 192 k-points): from 5 s (bands at 27 k-points) to 8 s (bands at 298 k-points) on 4 vCPUs (AMD EPYC), summing to 19 s.", "Together these used 3.1 vCPU-minutes."]}}